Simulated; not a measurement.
{"material": "amorphous Si₆₄Al₂₅B₆P₅ oxide", "family": "silicate glasses and oxynitrides", "design": {"base": "Si", "second": "Al", "second_percent": 25, "third": "B", "third_percent": 6, "fourth": "P", "fourth_percent": 5, "nitrogen": 0}, "nominal_atomic_percent": {"Al": 8.71, "B": 2.09, "O": 65.16, "P": 1.74, "Si": 22.3}, "method": "One cell of this glass, which learned potentials quenched from the melt and DFT then relaxed. One cell's values scatter about the glass's. Springs kept the hot anions from pairing. So fast a quench leaves more disorder than a real glass has, and the composition may really crystallise or unmix. VASP then calculated the cells in r²SCAN+rVV10 at one k-point, without spin. A cell counts as relaxed if no force is over 0.15 eV/Å. A learned potential proposes how the ions follow a strain or a field, and directions in which it slides are pinned. That can leave one cell's modulus a fifth too high. The moduli are Voigt's averages, an upper bound. Neighbours are counted within 1.32 times the cation's usual distance to its three nearest anions, and their means are over the cations. The mean bond length averages each kind of bond's median. The formation energy is from the elements' crystals and molecules, whose runs had their own cutoff and k-meshes, with no correction. The electrons' responses are plain r²SCAN's. The spectrum is of independent electrons on a finer mesh, with the empty bands raised by HSE06's shift. Tauc's line is fitted where α is 30,000 to 200,000 per cm, and no gap is given where it ends well below the cells' lowest transitions. The index is at 633 nm, from ε∞ in a finite field, with that spectrum's dispersion.", "check_against_measurements": {"summary": "Against measurements on dense films and bulk glasses of oxides and oxynitrides, this method's mean error, and its root-mean-square error in a change, were: density 1% low and 5% (45 cases); Young's modulus 18% low and 21% (29 cases); index 1% high and 3% (34 cases); dielectric constant κ 3% low and 37% (76 cases); Tauc gap 13% low and 23% (31 cases, and 1 with no value). Over amorphous materials of all sorts, they were 1% high and 2% for 50 bond lengths, and 1% high and 13% for 53 coordination numbers. No formation energy or thermal conductivity was compared.", "properties": {"density": {"bar": "met", "least_change_taken_as_resolved": "12%"}, "Young's modulus": {"bar": "missed, with an error in a change of 21% (23% among films), against a bar of 11% and 64% for predicting no change", "least_change_taken_as_resolved": "26%"}, "refractive index": {"bar": "missed, with an error in a change of 4.1% among films, against a bar of 3.5% and 19% for predicting no change", "least_change_taken_as_resolved": "7%"}, "dielectric constant κ": {"bar": "missed, with an error in a change of 37% (45% among films), against a bar of 15% and 90% for predicting no change", "least_change_taken_as_resolved": "57%"}, "Tauc gap": {"bar": "missed, with an error in a change of 23%, against a bar of 9% and 39% for predicting no change", "least_change_taken_as_resolved": "26%"}, "mean bond length": {"bar": "missed, with an error in a change of 2.7% among films, against a bar of 2% and 22% for predicting no change", "least_change_taken_as_resolved": "4%"}, "mean coordination number": {"bar": "missed, with an error in a change of 13% (15% among films), against a bar of 10% and 69% for predicting no change", "least_change_taken_as_resolved": "17%"}}}, "atoms_in_the_cell": {"Al": 8, "B": 2, "O": 64, "P": 2, "Si": 22}, "density_g_per_cm3": 2.35, "youngs_modulus_gpa": 69.228, "mean_coordination": 3.941, "mean_bond_length_angstrom": 1.638, "formation_energy_ev_per_atom": -2.927, "static_dielectric_constant": 4.475, "refractive_index": 1.499, "tauc_gap_ev": 6.748, "bulk_modulus_gpa": 36.904, "shear_modulus_gpa": 29.152, "electronic_dielectric_constant": 2.221, "hse06_gap_between_levels_at_gamma_ev": 5.595, "failures": [], "structure_from_the_learned_potential": {"cubic_cell_side_angstrom": 11.139, "positions_angstrom": {"Al": [[3.41, 10.914, 10.009], [10.229, 6.803, 7.623], [7.058, 0.793, 4.856], [5.864, 9.643, 10.171], [4.664, 7.753, 2.623], [9.278, 1.163, 0.991], [10.902, 3.761, 7.238], [10.236, 0.956, 8.886]], "B": [[10.5, 9.386, 8.923], [0.467, 1.494, 5.551]], "O": [[0.609, 0.956, 6.846], [7.039, 0.038, 6.458], [0.131, 7.304, 1.768], [6.573, 1.429, 8.569], [5.453, 9.097, 3.36], [10.893, 5.121, 4.557], [0.422, 9.745, 2.695], [9.751, 9.165, 0.909], [2.942, 0.734, 5.965], [8.76, 0.417, 8.137], [4.598, 5.025, 0.072], [10.89, 8.383, 8.163], [2.565, 4.4, 9.725], [1.326, 8.965, 0.174], [9.619, 6.957, 5.962], [5.709, 6.965, 1.451], [9.749, 1.715, 10.488], [0.47, 3.254, 0.171], [5.843, 2.549, 2.55], [9.219, 6.665, 3.239], [4.15, 4.603, 2.86], [10.68, 0.874, 1.911], [7.622, 2.368, 4.961], [2.343, 4.867, 4.8], [6.881, 4.589, 1.411], [9.368, 3.234, 6.695], [3.475, 2.378, 1.477], [8.998, 6.513, 8.853], [2.095, 0.543, 2.807], [2.718, 0.046, 8.482], [9.302, 4.346, 10.264], [7.155, 11.108, 3.314], [11.068, 10.611, 9.105], [3.364, 8.371, 1.633], [4.966, 2.371, 6.312], [5.186, 0.173, 10.343], [1.104, 3.442, 2.922], [4.889, 4.879, 5.36], [2.404, 2.601, 7.809], [0.18, 0.733, 4.491], [8.364, 2.393, 1.731], [4.595, 0.083, 2.063], [6.948, 5.864, 10.365], [9.071, 6.584, 0.474], [6.697, 10.064, 8.638], [2.839, 6.898, 10.542], [0.656, 2.913, 5.552], [4.289, 2.364, 9.567], [4.435, 4.365, 7.888], [10.525, 4.881, 1.765], [5.209, 0.382, 4.644], [3.672, 2.396, 4.051], [8.342, 11.015, 0.218], [10.93, 2.7, 8.733], [8.318, 4.89, 4.869], [6.876, 4.042, 6.881], [4.002, 9.201, 10.304], [7.223, 8.928, 11.078], [0.108, 5.362, 7.601], [2.585, 0.279, 0.251], [6.48, 2.415, 11.085], [3.939, 6.902, 3.946], [9.222, 9.226, 9.653], [2.051, 5.067, 1.073]], "P": [[8.645, 9.557, 11.029], [7.281, 0.165, 7.94]], "Si": [[4.31, 3.031, 2.698], [8.078, 3.629, 5.842], [3.036, 5.349, 10.956], [3.417, 3.468, 8.745], [9.496, 5.99, 4.711], [6.939, 2.991, 1.431], [5.31, 3.959, 6.592], [4.163, 1.477, 5.252], [3.803, 5.377, 4.266], [6.024, 5.688, 0.569], [2.19, 1.038, 7.373], [5.607, 10.64, 3.198], [3.172, 0.776, 1.637], [5.691, 1.685, 9.933], [0.525, 0.215, 2.959], [10.404, 3.202, 10.245], [0.98, 4.132, 4.39], [0.786, 4.157, 1.484], [2.861, 8.323, 0.151], [8.579, 5.857, 10.217], [0.206, 8.845, 1.375], [9.936, 6.372, 1.822]]}}, "structure_relaxed_by_dft": {"cubic_cell_side_angstrom": 11.111, "positions_angstrom": {"Al": [[3.413, 10.88, 9.975], [10.221, 6.792, 7.603], [7.041, 0.786, 4.84], [5.857, 9.6, 10.14], [4.637, 7.747, 2.616], [9.247, 1.158, 0.99], [10.887, 3.749, 7.222], [10.23, 0.953, 8.849]], "B": [[10.502, 9.36, 8.92], [0.452, 1.497, 5.544]], "O": [[0.583, 0.954, 6.842], [7.025, 0.045, 6.44], [0.134, 7.272, 1.765], [6.587, 1.419, 8.554], [5.462, 9.083, 3.316], [10.861, 5.122, 4.534], [0.439, 9.713, 2.697], [9.721, 9.135, 0.932], [2.911, 0.734, 5.925], [8.76, 0.394, 8.109], [4.58, 4.986, 0.076], [10.886, 8.351, 8.162], [2.541, 4.359, 9.716], [1.31, 8.938, 0.156], [9.604, 6.964, 5.949], [5.661, 6.957, 1.429], [9.701, 1.699, 10.451], [0.455, 3.217, 0.186], [5.821, 2.562, 2.547], [9.18, 6.657, 3.227], [4.123, 4.62, 2.846], [10.653, 0.858, 1.896], [7.594, 2.366, 4.946], [2.338, 4.864, 4.8], [6.872, 4.597, 1.414], [9.356, 3.219, 6.678], [3.452, 2.397, 1.458], [8.981, 6.499, 8.818], [2.097, 0.555, 2.796], [2.726, 0.022, 8.444], [9.264, 4.33, 10.236], [7.153, 11.106, 3.282], [11.067, 10.589, 9.109], [3.328, 8.352, 1.633], [4.942, 2.358, 6.307], [5.188, 0.16, 10.32], [1.095, 3.42, 2.931], [4.893, 4.858, 5.336], [2.389, 2.578, 7.789], [0.171, 0.749, 4.476], [8.362, 2.405, 1.736], [4.593, 0.103, 2.031], [6.917, 5.846, 10.324], [9.041, 6.572, 0.463], [6.701, 10.035, 8.622], [2.826, 6.868, 10.51], [0.652, 2.919, 5.557], [4.289, 2.345, 9.534], [4.401, 4.362, 7.865], [10.481, 4.857, 1.76], [5.197, 0.386, 4.613], [3.651, 2.405, 4.036], [8.311, 10.975, 0.238], [10.908, 2.697, 8.714], [8.29, 4.889, 4.876], [6.861, 4.024, 6.888], [3.997, 9.168, 10.278], [7.213, 8.886, 11.046], [0.122, 5.351, 7.574], [2.574, 0.29, 0.23], [6.477, 2.419, 11.061], [3.92, 6.915, 3.958], [9.222, 9.203, 9.652], [2.028, 5.053, 1.08]], "P": [[8.627, 9.523, 11.015], [7.282, 0.156, 7.917]], "Si": [[4.287, 3.046, 2.685], [8.056, 3.615, 5.837], [3.018, 5.32, 10.934], [3.401, 3.444, 8.726], [9.464, 5.99, 4.702], [6.931, 2.995, 1.439], [5.295, 3.946, 6.582], [4.146, 1.474, 5.228], [3.798, 5.383, 4.264], [5.998, 5.673, 0.561], [2.178, 1.016, 7.347], [5.605, 10.626, 3.162], [3.164, 0.789, 1.616], [5.694, 1.676, 9.911], [0.53, 0.214, 2.952], [10.364, 3.184, 10.221], [0.975, 4.13, 4.392], [0.773, 4.129, 1.491], [2.849, 8.298, 0.14], [8.549, 5.841, 10.178], [0.21, 8.817, 1.373], [9.901, 6.353, 1.815]]}}, "run_times": ["melt and quench on the learned potential PET-MAD-S 1.6 (with VASP's single points, to correct its pressure), 6 runs (97 to 103 atoms): 7,289 to 11,183 s each on 4 vCPUs (AMD EPYC).", "r²SCAN+rVV10 relaxation in VASP, 6 runs (97 to 103 atoms): 303 to 902 s each on 16 vCPUs (AMD EPYC, Intel Xeon).", "r²SCAN response to a field in VASP, 4 runs (97 to 103 atoms): 1,128 to 1,638 s each on 16 vCPUs (AMD EPYC).", "r²SCAN response to a field in VASP (again, by damped steps, as the Born charges had missed their sum rule), with no result: 2,712 s on 16 vCPUs (AMD EPYC).", "r²SCAN+rVV10 force constants in VASP, 4 runs (97 to 103 atoms): 414 to 672 s each on 16 vCPUs (AMD EPYC, Intel Xeon).", "r²SCAN+rVV10 elastic constants in VASP, 5 runs (98 to 103 atoms): 792 to 1,443 s each on 16 vCPUs (AMD EPYC, Intel Xeon).", "HSE06 levels in VASP, 4 runs (97 to 103 atoms): 130 to 241 s each on 16 vCPUs (AMD EPYC).", "r²SCAN optical spectrum in VASP, 4 runs (97 to 103 atoms): 548 to 636 s each on 16 vCPUs (AMD EPYC, Intel Xeon).", "r²SCAN response to a field in VASP (again, by damped steps, as the Born charges had missed their sum rule), 3 runs (97 to 103 atoms): 1,663 to 2,708 s each on 16 vCPUs (AMD EPYC).", "r²SCAN+rVV10 elastic constants in VASP, with no result: 1,209 s on 16 vCPUs (AMD EPYC)."]}